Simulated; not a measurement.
{"title": "On InF₃(01-12), B(CH₃)₃ hands one CH₃ to one In atom, and leaves with one of the surface's halogen atoms", "sort": "barrier of a ligand exchange", "process": "A model of a step in thermal atomic layer etching. Materials and reagents are varied systematically, so this pair needn't be a known or workable etch.", "equation": "F* + B(CH₃)₃ → CH₃* + BF(CH₃)₂", "notation": "A star marks what is bound to the surface. Each gas is the one written molecule, though some would condense or form dimers, as those of Al and Ga do strongly.", "surface": "InF₃(01-12). The reacting atom is one of the top In atoms, chosen for its low coordination. It starts with 6 F as neighbours, of which no F is terminal. Only paths that hand the ligand to that atom were searched.", "series": [{"series": "On fluorides and fluorinated surfaces, B(CH₃)₃ hands one CH₃ to a metal atom, and leaves with one of the surface's halogen atoms", "what_changes": "the surface", "here": "InF₃(01-12)"}, {"series": "On InF₃(01-12), a reagent hands one CH₃ to one In atom, and leaves with one of the surface's halogen atoms", "what_changes": "the reagent", "here": "B(CH₃)₃"}, {"series": "On InF₃(01-12), M(CH₃)₃ hands one CH₃ to one In atom, and leaves with one of the surface's halogen atoms", "what_changes": "the central atom M", "here": "B"}, {"series": "On InF₃(01-12), BL₃ hands one L to one In atom, and leaves with one of the surface's halogen atoms", "what_changes": "the ligand L", "here": "CH₃"}], "method": {"slab": "The slab was cut from the crystal, at r²SCAN+rVV10's lattice, as a stoichiometric and nonpolar one whose ending the learned potential PET-MAD chose. Both its sides were relaxed in r²SCAN+rVV10 before its lowest atoms were held. As it relaxed, the face rebuilt itself, so that its top octahedra share edges in pairs, and none has a terminal F. For this record DFT relaxed all but the 24 held atoms of the slab's 96 (In₂₄F₇₂), in a periodic cell of 11.46 by 11.74 Å at 61° (1.17 nm²) that is 27.5 Å high.", "dft": "Plane-wave PAW DFT, with a cutoff of 570 eV (around which the plane waves fade out), the Γ point alone, Gaussian smearing of 0.02 eV and a dipole correction. Each gas is one molecule in a box, at the same cutoff. Structures were converged on r²SCAN+rVV10's own forces, to 0.03 eV/Å unless a doubt says otherwise, by our optimiser, in which a learned potential only chooses the next point. Each energy is then a single point with a search for lower electronic states, magnetic ones included. The values in HSE06-D3(BJ), rev-vdW-DF2, RPBE and ωB97M-V are such single points on r²SCAN+rVV10's structures, and not those methods' own minima or saddles. RPBE has no dispersion term, so can put a state that dispersion binds, as it does a large adsorbed molecule, far too high.", "search": "Paths were searched with the potential PET-MAD (PET-MAD-S 1.6, learned from r²SCAN without spin), with D3(BJ) added. From 48 choices of reacting atoms it relaxed 234 poses with the bonds half made, tried to climb from 36 of them to saddles, and drove the bonds from 20 other starts, and found 44 paths, repeats included. The choices were of these sorts: B goes to a bridging F of the same In atom; B goes to a bridging F that isn't bonded to that In atom. 3 of the lowest paths were then tried in DFT. The record gives one that runs downhill from the gas if there is one, and otherwise the lowest, preferring those without side reactions. Each saddle has a negative curvature in DFT, and was followed down on both sides. A lower path, or another reaction altogether, may exist. Where a path's products lie above its saddle, it was ranked mostly by their energy in the potential. The chosen path began with the reagent's centre already on the anion, so DFT also sought the way there, by drawing that bond apart. The potential also searched for deeper bound states, from about 30 starts in which the ligand had already passed.", "zero_point_terms": "They are harmonic, from the vibrations of 19 atoms at and around the reacting bonds, with all the others held. None is given for a value whose free molecule isn't wholly among those atoms.", "warnings": "The optimiser's points go through the program's interface for dynamics, which can warn of a trajectory's energy whenever the search jumps to an unrelated structure. A real change of electronic state at a given structure shows against its single point, and is then listed as a doubt."}, "known_errors": ["This sort missed our check against the temperatures at which chlorosilanes begin to exchange Cl for F on fluoride powders, which tests only an order. Over 14 cases, the path's highest point over the free reagent in r²SCAN+rVV10 put 16 of 22 like pairs (73%) in the measured order, where the mark was 75% and chance gives 50%. No other reagent or sort of surface was tested. Si(CH₃)₄, which doesn't react, lay above SiCl₄ on 5 of the 5 fluorides that have both values, where the mark was 5 of 6. No single step's measured barrier was found.", "A search with twice the effort and another seed led DFT to a highest saddle or a product over 0.1 eV lower in 8 of 28 repeated cases (by up to 1.19 eV), and to another sort of outcome in 3. On bare oxides alone, it found a lower one in 4 of 7. A finer k-mesh changed 14 cases' energies by 0.003 eV on average (0.4% of their mean size), and by at most 0.01.", "Molecules and crystals passed our check of the changes between like cases, against measured or tabulated enthalpies, which include the vibrations that these energies lack. r²SCAN+rVV10's mean errors, with their shares of the enthalpies' mean size, were 0.17 eV (5%) for 19 sublimations of halides, 0.10 eV (9%) for 13 gaseous dimers and adducts, 0.31 eV (33%) for 9 gas reactions that each exchange two to four F for Cl (half of it from InF₃ alone) and 0.33 eV (35%) for 4 reactions that form gaseous acetylacetonates. In the first two groups its values mostly lie above the enthalpies. On r²SCAN+rVV10's structures the four shares were 4, 8, 50 and 52% in HSE06-D3(BJ); 11, 10, 39 and 46% in rev-vdW-DF2; 43, 42, 41 and 53% in RPBE; 4, 5, 35 and 24% in ωB97M-V.", "Energies are electronic ones, extrapolated to no smearing, with no zero-point, thermal or entropy terms and no spin–orbit coupling. They hold for this slab and coverage, and the slab's size wasn't varied for this case."], "reacting_bonds": {"site_and_mechanism": "B goes to a bridging F of the same In atom", "bonds_to_form": ["C102–In22", "B97–F91"], "bonds_to_break": ["B97–C102"], "bonds_free_to_break_or_stay": ["F91–In22", "F91–In24"]}, "outcome": "One saddle was found on the path. This path's largest rise is from the path's end to the products apart. Off this path, a larger rise is the leaving molecule's desorption (with any later settling of the surface), after the exchange, from the most strongly bound state that a separate search found.", "values": [{"quantity": "barrier", "definition": "The energy of the saddle less that of the path's start.", "eV": {"r²SCAN+rVV10": 0.12, "HSE06-D3(BJ)": 0.11, "rev-vdW-DF2": 0.05, "RPBE": 0.06, "ωB97M-V": 0.13}, "agreement": "The slab's 4 methods with dispersion span 0.08 eV, or 67% of r²SCAN+rVV10's value.", "zero_point_term_to_add_eV": {"r²SCAN+rVV10": -0.03}}, {"quantity": "saddle's energy from the gas", "definition": "The energy of the saddle less that of the reactants apart. It's negative where the saddle lies below the gas's level.", "eV": {"r²SCAN+rVV10": -0.31, "HSE06-D3(BJ)": -0.28, "rev-vdW-DF2": -0.29, "RPBE": 0.49, "ωB97M-V": -0.2}, "agreement": "The slab's 4 methods with dispersion agree on the sign, and span 0.11 eV, or 35% of r²SCAN+rVV10's value. RPBE, without dispersion, has the opposite sign to r²SCAN+rVV10."}, {"quantity": "reverse barrier", "definition": "The energy of the saddle less that of the path's end.", "eV": {"r²SCAN+rVV10": 0.42, "HSE06-D3(BJ)": 0.45, "rev-vdW-DF2": 0.52, "RPBE": 0.63, "ωB97M-V": 0.53}, "agreement": "The slab's 4 methods with dispersion span 0.11 eV, or 26% of r²SCAN+rVV10's value.", "zero_point_term_to_add_eV": {"r²SCAN+rVV10": -0.01}}, {"quantity": "largest rise", "definition": "Each method's own largest rise from one state to a later one, between the reactants and the products, among the path's states that it calculated. In r²SCAN+rVV10 it's from the path's end to the products apart.", "eV": {"r²SCAN+rVV10": 0.78, "HSE06-D3(BJ)": 0.65, "rev-vdW-DF2": 0.58, "RPBE": 0.49, "ωB97M-V": 0.74}, "agreement": "The slab's 4 methods with dispersion span 0.20 eV, or 26% of r²SCAN+rVV10's value."}, {"quantity": "adsorption energy", "definition": "The energy of the path's start less that of the reactants apart. It's negative where the gas binds. That state is a chemically bound adduct, with B97–F91 formed. Only places near the reacting sites were searched.", "eV": {"r²SCAN+rVV10": -0.43, "HSE06-D3(BJ)": -0.39, "rev-vdW-DF2": -0.34, "RPBE": 0.42, "ωB97M-V": -0.33}, "agreement": "The slab's 4 methods with dispersion agree on the sign, and span 0.10 eV, or 23% of r²SCAN+rVV10's value. RPBE, without dispersion, has the opposite sign to r²SCAN+rVV10."}, {"quantity": "reaction energy", "definition": "The energy of the products apart less that of the reactants apart. It's negative where the step releases energy. The surface after was relaxed from this path's end, and may not be in its lowest form.", "eV": {"r²SCAN+rVV10": 0.05, "HSE06-D3(BJ)": -0.08, "rev-vdW-DF2": -0.23, "RPBE": -0.17, "ωB97M-V": 0.0}, "agreement": "The slab's 4 methods with dispersion disagree on the sign, and span 0.28 eV. RPBE, without dispersion, has the opposite sign to r²SCAN+rVV10."}, {"quantity": "reaction energy before anything leaves", "definition": "The energy of the path's end less that of the reactants apart.", "eV": {"r²SCAN+rVV10": -0.73, "HSE06-D3(BJ)": -0.73, "rev-vdW-DF2": -0.81, "RPBE": -0.15, "ωB97M-V": -0.74}, "agreement": "The slab's 4 methods with dispersion agree on the sign, and span 0.08 eV, or 11% of r²SCAN+rVV10's value. RPBE, without dispersion, has the same sign as r²SCAN+rVV10."}, {"quantity": "desorption energy of what leaves", "definition": "The energy of the products apart less that of the path's end. It includes the surface's relaxation afterwards, and no barrier to it was searched for.", "eV": {"r²SCAN+rVV10": 0.78, "HSE06-D3(BJ)": 0.65, "rev-vdW-DF2": 0.58, "RPBE": -0.02, "ωB97M-V": 0.74}, "agreement": "The slab's 4 methods with dispersion agree on the sign, and span 0.20 eV, or 26% of r²SCAN+rVV10's value."}, {"quantity": "energy of the deepest bound state that a separate search found", "definition": "From the reactants apart. The potential proposed it, and DFT relaxed it. The way into it wasn't calculated. In it the exchange is done, and the molecule that is to leave is still adsorbed. It has the bonds In21–F91 2.12, In22–C102 2.14, F89–B97 1.55, F91–B97 1.54, B97–C98 1.58 and B97–C106 1.58 Å.", "eV": {"r²SCAN+rVV10": -1.08, "HSE06-D3(BJ)": -1.14, "rev-vdW-DF2": -1.13, "RPBE": -0.35, "ωB97M-V": -1.1}, "agreement": "The slab's 4 methods with dispersion agree on the sign, and span 0.06 eV, or 6% of r²SCAN+rVV10's value. RPBE, without dispersion, has the same sign as r²SCAN+rVV10."}, {"quantity": "rise from that state", "definition": "The energy of the leaving gas and the surface after the step, less that state's. It is the leaving molecule's desorption (with any later settling of the surface), after the exchange, from the most strongly bound state that a separate search found. It matters only if the molecule reaches that state. The other values count from the path's own states.", "eV": {"r²SCAN+rVV10": 1.13, "HSE06-D3(BJ)": 1.05, "rev-vdW-DF2": 0.91, "RPBE": 0.18, "ωB97M-V": 1.1}, "agreement": "The slab's 4 methods with dispersion span 0.22 eV, or 19% of r²SCAN+rVV10's value."}], "rate_constants": {"about": "log₁₀ of rates in s⁻¹ over one saddle at one site, by harmonic transition-state theory. Each takes its method's energies, and r²SCAN+rVV10's quantum vibrations of the atoms that the zero-point terms cover, with those under 50 cm⁻¹ raised to that. The spread is that of the methods with dispersion. It isn't the whole error, since tunnelling, other paths, anharmonic motion and the other atoms' entropy are left out. None is given where a barrier is too low for the theory, or from a molecule that the method binds by under 3kT. They haven't been checked against measurements, and aren't rates of growth or etching.", "tables": [{"of": "From the path's start over the saddle. The molecule can desorb instead, so this doesn't rank gases by how readily they react. The products lie above this saddle, so the whole step can be far slower.", "rates": [{"celsius": 150, "log10_per_second": {"r²SCAN+rVV10": 11.8, "HSE06-D3(BJ)": 11.8, "rev-vdW-DF2": null, "RPBE": null, "ωB97M-V": 11.6}}, {"celsius": 250, "log10_per_second": {"r²SCAN+rVV10": 12.0, "HSE06-D3(BJ)": 12.1, "rev-vdW-DF2": null, "RPBE": null, "ωB97M-V": 11.9}}, {"celsius": 350, "log10_per_second": {"r²SCAN+rVV10": 12.2, "HSE06-D3(BJ)": null, "rev-vdW-DF2": null, "RPBE": null, "ωB97M-V": 12.1}}]}, {"of": "Backwards from the path's end over the saddle. The molecule can desorb instead, so this doesn't rank gases by how readily they react.", "rates": [{"celsius": 150, "log10_per_second": {"r²SCAN+rVV10": 7.2, "HSE06-D3(BJ)": 6.8, "rev-vdW-DF2": 6.1, "RPBE": null, "ωB97M-V": 5.9}, "spread_in_decades": 1.3}, {"celsius": 250, "log10_per_second": {"r²SCAN+rVV10": 8.1, "HSE06-D3(BJ)": 7.8, "rev-vdW-DF2": 7.2, "RPBE": null, "ωB97M-V": 7.1}, "spread_in_decades": 1.0}, {"celsius": 350, "log10_per_second": {"r²SCAN+rVV10": 8.8, "HSE06-D3(BJ)": 8.5, "rev-vdW-DF2": 8.0, "RPBE": null, "ωB97M-V": 7.9}, "spread_in_decades": 0.9}]}]}, "notes": ["The bond B97–F91 is already made at the path's start, so the reagent is chemically bound there. Any barrier on the way into that adduct is unknown."], "states": {"about": "All of these are r²SCAN+rVV10's, unless a key names another method. An atom's number is its place in the cell, and a bonded neighbour is any atom within about 1.3 times the sum of the covalent radii, which at a saddle can be a mere contact. Energies count from the surface before the step, with any arriving gas far away. An imaginary wavenumber is from DFT's curvature along a direction that the optimiser's model gave, so its size is a lower limit. Stiff vibrations are the harmonic ones above 1300 cm⁻¹, of the atoms around the reacting bonds alone. A slab's gap and edges are those of the whole thin slab at its k-points, surface states and underside included, so they aren't the material's own. Where a molecule has no bound empty level, its LUMO is a state of its box. The dipole is the whole cell's, and is positive where its positive end is on top.", "in_order": [{"state": "the surface before the step", "is": "a minimum", "lengths_Å": {"F91–In22": 2.13, "F91–In24": 2.12}, "bonded_neighbours_Å": {"In22": "F41 2.08, F42 2.08, F74 2.09, F86 2.09, F88 2.10, F91 2.13", "In24": "F70 2.06, F61 2.08, F86 2.10, F84 2.10, F77 2.10, F91 2.12", "F91": "In24 2.12, In22 2.13"}, "bader_charges_e": {"In22": 2.23, "In24": 2.23, "F91": -0.73}, "gap_eV": {"r²SCAN+rVV10": 4.74, "HSE06-D3(BJ)": 6.19}, "band_edges_from_the_vacuum_eV": {"r²SCAN+rVV10": {"highest_filled": -9.61, "lowest_empty": -4.86}, "HSE06-D3(BJ)": {"highest_filled": -10.72, "lowest_empty": -4.54}}, "dipole_e_Å": -0.01}, {"state": "the arriving gas", "is": "a molecule of BC₃H₉", "lengths_Å": {"B97–C102": 1.57}, "stiff_vibrations_per_cm": [1315, 1450, 1465, 3000, 3055, 3098], "bonded_neighbours_Å": {"B97": "C106 1.57, C98 1.57, C102 1.57", "C102": "H105 1.09, H103 1.09, H104 1.10, B97 1.57"}, "bader_charges_e": {"B97": 2.08, "C102": -0.67}, "homo_lumo_gap_eV": {"r²SCAN+rVV10": 6.66, "HSE06-D3(BJ)": 7.56}}, {"state": "the path's start", "is": "a minimum", "energy_eV": -0.43, "lengths_Å": {"C102–In22": 2.46, "B97–F91": 1.63, "B97–C102": 1.68, "F91–In22": 3.93, "F91–In24": 2.07}, "stiff_vibrations_per_cm": [1446, 1467, 2937, 3074, 3144], "bonded_neighbours_Å": {"In22": "F41 2.06, F42 2.06, F86 2.07, F88 2.10, F74 2.14, H105 2.20, C102 2.46", "In24": "F70 2.03, F86 2.07, F61 2.07, F91 2.07, F84 2.10, F77 2.13", "F91": "B97 1.63, In24 2.07", "B97": "C106 1.59, C98 1.59, C102 1.68, F91 1.63", "C102": "H104 1.09, H105 1.10, H103 1.10, B97 1.68, In22 2.46"}, "bader_charges_e": {"In22": 2.14, "In24": 2.24, "F91": -0.79, "B97": 2.09, "C102": -0.62, "sum over the atoms from the gas": 0.19}, "gap_eV": {"r²SCAN+rVV10": 2.2, "HSE06-D3(BJ)": 3.17}, "dipole_e_Å": -0.17, "other_bonds_since_the_reactants": "In22–H105 formed"}, {"state": "the saddle", "is": "a saddle", "energy_eV": -0.31, "lengths_Å": {"C102–In22": 2.24, "B97–F91": 1.5, "B97–C102": 1.97, "F91–In22": 4.02, "F91–In24": 2.15}, "angles_deg": {"B97–C102–In22": 146, "F91–In22–C102": 37, "C102–B97–F91": 97, "In22–F91–B97": 79, "In24–F91–B97": 141}, "imaginary_wavenumber_per_cm": 304, "stiff_vibrations_per_cm": [1380, 1433, 3066, 3244, 3255], "bonded_neighbours_Å": {"In22": "F42 2.08, F41 2.09, F86 2.14, F88 2.14, F74 2.19, C102 2.24", "In24": "F70 2.03, F86 2.04, F61 2.06, F84 2.09, F77 2.13, F91 2.15", "F91": "B97 1.50, In24 2.15", "B97": "F91 1.50, C106 1.58, C98 1.58, C102 1.97", "C102": "H104 1.08, H105 1.08, H103 1.08, B97 1.97, In22 2.24"}, "bader_charges_e": {"In22": 2.03, "In24": 2.24, "F91": -0.83, "B97": 2.07, "C102": -0.59}, "gap_eV": {"r²SCAN+rVV10": 2.47, "HSE06-D3(BJ)": 3.3}, "dipole_e_Å": 0.13}, {"state": "the path's end", "is": "a minimum", "energy_eV": -0.73, "lengths_Å": {"C102–In22": 2.15, "B97–F91": 1.39, "B97–C102": 3.26, "F91–In22": 3.87, "F91–In24": 2.26}, "stiff_vibrations_per_cm": [1323, 1458, 1463, 3052, 3142, 3157], "bonded_neighbours_Å": {"In22": "F42 2.11, F41 2.14, F86 2.17, F88 2.19, F74 2.23, C102 2.15", "In24": "F86 2.01, F70 2.03, F61 2.04, F84 2.09, F77 2.12, F91 2.26", "F91": "B97 1.39, In24 2.26", "B97": "F91 1.39, C106 1.55, C98 1.55", "C102": "H105 1.09, H103 1.09, H104 1.09, In22 2.15"}, "bader_charges_e": {"In22": 1.93, "In24": 2.23, "F91": -0.84, "B97": 2.2, "C102": -0.35}, "gap_eV": {"r²SCAN+rVV10": 2.61, "HSE06-D3(BJ)": 3.48}, "dipole_e_Å": 0.56}, {"state": "the surface after the step", "is": "a minimum", "lengths_Å": {"C102–In22": 2.14}, "stiff_vibrations_per_cm": [1448, 1456, 3045, 3133, 3161], "bonded_neighbours_Å": {"In22": "F42 2.11, F41 2.13, F88 2.19, F86 2.20, F74 2.23, C102 2.14", "In24": "F86 2.00, F70 2.01, F61 2.02, F84 2.08, F77 2.09", "C102": "H103 1.09, H104 1.09, H105 1.09, In22 2.14"}, "bader_charges_e": {"In22": 1.91, "In24": 2.2, "C102": -0.35}, "gap_eV": {"r²SCAN+rVV10": 2.49, "HSE06-D3(BJ)": 3.37}, "band_edges_from_the_vacuum_eV": {"r²SCAN+rVV10": {"highest_filled": -7.2, "lowest_empty": -4.71}, "HSE06-D3(BJ)": {"highest_filled": -7.77, "lowest_empty": -4.4}}, "dipole_e_Å": 0.07}, {"state": "the leaving gas", "is": "a molecule of BC₂H₆F", "lengths_Å": {"B97–F91": 1.34}, "stiff_vibrations_per_cm": [1310], "bonded_neighbours_Å": {"F91": "B97 1.34", "B97": "F91 1.34, C98 1.56, C106 1.56"}, "bader_charges_e": {"F91": -0.85, "B97": 2.21}, "homo_lumo_gap_eV": {"r²SCAN+rVV10": 6.98, "HSE06-D3(BJ)": 7.81}}]}, "structures": {"about": "Positions in Å of the reacting groups and the atoms that hold them, with the vacuum along +z. The minima and saddles are r²SCAN+rVV10's. The slab is periodic in its plane, so two bonded atoms may be printed a cell apart.", "the path's start": "In22 1.80 -0.02 15.03; In24 4.55 -2.66 14.97; F41 0.13 1.02 15.64; F42 1.46 0.63 13.10; F61 4.43 -3.31 13.01; F70 5.65 -4.33 15.37; F74 3.19 1.52 15.54; F77 2.69 -3.61 15.39; F84 6.39 -1.67 14.70; F86 3.48 -1.01 14.33; F88 0.36 -1.51 14.65; F91 4.56 -2.05 16.94; B97 3.46 -1.81 18.12; C98 4.20 -0.86 19.15; H99 4.59 0.06 18.69; H100 3.52 -0.55 19.95; H101 5.04 -1.37 19.63; C102 2.28 -1.00 17.23; H103 2.02 -1.76 16.48; H104 1.41 -0.70 17.81; H105 2.89 -0.14 16.94; C106 3.01 -3.25 18.62; H107 2.51 -3.86 17.85; H108 3.87 -3.82 18.98; H109 2.31 -3.16 19.46", "the saddle": "In22 1.80 -0.06 15.10; In24 4.56 -2.69 14.90; F41 0.07 1.00 15.61; F42 1.49 0.58 13.15; F61 4.42 -3.38 12.97; F70 5.66 -4.33 15.38; F74 3.22 1.55 15.56; F77 2.72 -3.62 15.45; F84 6.38 -1.68 14.74; F86 3.54 -1.03 14.31; F88 0.34 -1.54 14.62; F91 4.65 -2.18 16.99; B97 3.75 -1.83 18.14; C98 4.46 -0.75 19.05; H99 4.90 0.07 18.48; H100 3.77 -0.32 19.78; H101 5.27 -1.22 19.61; C102 2.35 -0.92 17.10; H103 2.21 -1.92 16.70; H104 1.64 -0.56 17.83; H105 3.25 -0.34 16.95; C106 3.11 -3.13 18.76; H107 2.68 -3.81 18.02; H108 3.88 -3.69 19.31; H109 2.32 -2.88 19.48", "the path's end": "In22 1.83 -0.14 15.20; In24 4.58 -2.69 14.77; F41 0.06 1.02 15.56; F42 1.55 0.53 13.21; F61 4.42 -3.47 12.90; F70 5.69 -4.24 15.45; F74 3.28 1.50 15.63; F77 2.77 -3.60 15.43; F84 6.40 -1.68 14.65; F86 3.57 -1.02 14.27; F88 0.33 -1.57 14.51; F91 4.81 -1.93 16.89; B97 4.65 -2.36 18.20; C98 5.07 -1.33 19.27; H99 5.09 -0.30 18.90; H100 4.44 -1.38 20.17; H101 6.09 -1.58 19.59; C102 1.91 -0.91 17.20; H103 2.06 -1.99 17.18; H104 0.95 -0.68 17.67; H105 2.71 -0.40 17.75; C106 4.19 -3.83 18.40; H107 3.76 -4.29 17.51; H108 5.07 -4.42 18.68; H109 3.49 -3.92 19.24", "the deeper bound state": "In21 -1.11 2.60 14.94; In22 1.86 -0.04 15.17; In24 4.54 -2.82 14.75; F41 0.02 1.03 15.52; F42 1.63 0.58 13.17; F61 4.43 -3.50 12.85; F70 5.69 -4.36 15.37; F74 3.19 1.68 15.53; F77 2.81 -3.66 15.52; F84 6.31 -1.74 15.00; F86 3.62 -1.09 14.32; F88 0.41 -1.48 14.39; F89 1.64 4.12 16.72; F91 -0.66 3.54 16.78; B97 0.51 3.83 17.74; C98 0.90 2.51 18.50; H99 1.76 2.68 19.15; H100 0.08 2.16 19.13; H101 1.16 1.71 17.81; C102 2.10 -0.89 17.13; H103 3.00 -0.49 17.59; H104 2.14 -1.97 17.07; H105 1.24 -0.60 17.73; C106 0.18 5.17 18.52; H107 -0.11 5.99 17.86; H108 -0.64 5.01 19.22; H109 1.04 5.49 19.11"}, "doubts": ["Some of these results are doubtful; see the notes after them."], "notes_on_the_results": {"doubts": ["The scan of the way into the adduct rose to about the highest given state's energy or above, and the way in from beyond its end wasn't calculated. So a higher saddle further out isn't ruled out."]}, "run_times": ["search for a molecule's low forms with the learned potential OrbMol-v2, 2 runs (10 to 13 atoms): 18 to 21 s each on 8 vCPUs (AMD EPYC).", "search for the step's paths with the learned potential PET-MAD and D3(BJ) (109 atoms): 3,859 s on 16 vCPUs (AMD EPYC).", "r²SCAN+rVV10 relaxation, with the learned potential PET-MAD choosing the steps, 13 runs (96 to 109 atoms): 27 to 241 s each on 16 vCPUs (AMD EPYC, Intel Xeon).", "r²SCAN+rVV10 single point, with a search for lower electronic states, 16 runs (96 to 109 atoms): 42 to 161 s each on 16 vCPUs (AMD EPYC, AMD EPYC 9755, Intel Xeon).", "r²SCAN+rVV10 relaxation of a molecule in the DFT code, with the learned potential PET-MAD choosing the steps, 3 runs (10 to 13 atoms): 72 to 124 s each on 8 vCPUs (AMD EPYC, Intel Xeon).", "r²SCAN+rVV10 single point of a molecule in the DFT code, with a search for lower electronic states, 5 runs (10 to 13 atoms): 42 to 61 s each on 8 vCPUs (AMD EPYC, AMD EPYC 9755, Intel Xeon).", "r²SCAN+rVV10 search for saddles and their ends in the DFT code, with the learned potential PET-MAD choosing the steps, 2 runs (109 atoms): 382 to 794 s each on 16 vCPUs (Intel Xeon).", "rev-vdW-DF2 single point of a molecule in the DFT code, with a search for lower electronic states, 4 runs (10 to 13 atoms): 19 to 64 s each on 8 vCPUs (AMD EPYC, Intel Xeon).", "RPBE single point of a molecule in the DFT code, with a search for lower electronic states, 4 runs (10 to 13 atoms): 9 to 26 s each on 8 vCPUs (AMD EPYC, AMD EPYC 9755).", "HSE06-D3(BJ) single point of a molecule in the DFT code, with a search for lower electronic states, 4 runs (10 to 13 atoms): 22 to 76 s each on 8 vCPUs (AMD EPYC, Intel Xeon).", "ωB97M-V single point of a molecule in the DFT code, with a search for lower electronic states, 2 runs (10 to 13 atoms): 58 to 119 s each on 8 vCPUs (AMD EPYC, AMD EPYC 9755).", "rev-vdW-DF2 single point, with a search for lower electronic states, 4 runs (96 to 109 atoms): 25 to 77 s each on 16 vCPUs (AMD EPYC).", "RPBE single point, with a search for lower electronic states, 4 runs (96 to 109 atoms): 19 to 29 s each on 16 vCPUs (AMD EPYC).", "HSE06-D3(BJ) single point, with a search for lower electronic states, 3 runs (96 to 99 atoms): 14 to 16 s each on one H200.", "ωB97M-V single point, with a search for lower electronic states, 3 runs (96 to 99 atoms): 20 to 29 s each on one H200.", "rev-vdW-DF2 single points on 4 structures in the DFT code, with a search for lower electronic states (109 atoms): 301 s on 16 vCPUs (Intel Xeon).", "RPBE single points on 4 structures in the DFT code, with a search for lower electronic states (109 atoms): 325 s on 16 vCPUs (Intel Xeon).", "HSE06-D3(BJ) single points on 4 structures in the DFT code, with a search for lower electronic states (109 atoms): 776 s on 16 vCPUs (AMD EPYC).", "ωB97M-V single points on 4 structures in the DFT code, with a search for lower electronic states (109 atoms): 101 s on one H100.", "r²SCAN+rVV10 force constants by finite differences in the DFT code, 5 runs (96 to 109 atoms): 379 to 1,497 s each on 16 vCPUs (AMD EPYC, AMD EPYC 9755, Intel Xeon 6975P-C).", "r²SCAN+rVV10 force constants by finite differences in the DFT code, 2 runs (10 to 13 atoms): 253 to 420 s each on 8 vCPUs (AMD EPYC, Intel Xeon).", "search for bound states with the learned potential PET-MAD and D3(BJ) (109 atoms): 325 s on 16 vCPUs (Intel Xeon).", "HSE06-D3(BJ) single point, with a search for lower electronic states (109 atoms): 19 s on one H100.", "ωB97M-V single point, with a search for lower electronic states (109 atoms): 32 s on one H100.", "search for low forms with the learned potential PET-MAD and D3(BJ) (99 atoms): 863 s on 16 vCPUs (AMD EPYC).", "r²SCAN+rVV10 relaxation of a molecule in the DFT code, with the learned potential OrbMol-v2 choosing the steps, 2 runs (10 to 13 atoms): 19 to 30 s each on 16 vCPUs (AMD EPYC).", "a run of the DFT code that needed more memory, 2 runs (10 to 13 atoms): 47 to 98 s each on 8 vCPUs (AMD EPYC).", "ωB97M-V single point of a molecule in the DFT code, with a search for lower electronic states, 2 runs (10 to 13 atoms): 16 to 26 s each on one H200."]}